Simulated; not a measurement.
{"formula": "LaPd2Si3", "space_group": "I4/mmm", "property": "orbital make-up of the electronic states", "method": {"name": "r²SCAN, with Löwdin's projections of the states", "program": "our DFT code", "known_error": "In our tests on 61 crystals, our DFT code and VASP agreed within 0.05 eV on a centre and 1 point on a share nine times in ten, but another choice of orbitals often changes a share by 10 to 60% of itself, and typically moves a centre by 0.1 eV, or by 0.3 for an early metal's d and 0.7 for a metal's p."}, "notes": ["Our DFT code projects the states on free atoms' orbitals, made orthogonal by Löwdin's method, and our own script averages over energy, so counts and shares are approximate.", "A shell's centre is the mean energy of the middle 80% of its filled states, over all its element's atoms, and its marks are the means around their 10% and 90% points. Its count includes its share of the bonds, so a formally empty shell has one too.", "Energies are from the Fermi level, and states are counted down to −12 eV, or −17 for La 5d and Si 3p. A shell may have gaps between its marks, so its centre is a mean and needn't be a level. Weight in a distant band can pull a mark far out, and the centre too.", "Densities of states are of both spins, and are converged to about 5%, except beside narrow peaks and in dips. Those at the Fermi level are averaged over about 0.1 eV, so beside a steep edge they take in its tail.", "The rest of the states lies in shells that aren't named, such as most elements' outer s, or in no orbital, as between the atoms. Most metals' empty p shells aren't projected on, so their neighbours' counts and shares take in part of that weight.", "The d shell of La is wide enough to take in part of the neighbours' states, so its weight in the filled states and at the Fermi level can be too high.", "The f shell of La is empty in the free atom, so its count is mixed in from other states, and its weight in the filled states and at the Fermi level depends much on the projection."], "structure": {"cell": {"a": 4.203, "c": 24.997}, "sites": [["La", "4e", 0, 0, 0.1478], ["Pd", "4d", 0, 0.5, 0.25], ["Pd", "4e", 0, 0, 0.405], ["Si", "4e", 0, 0, 0.3035], ["Si", "8g", 0, 0.5, 0.0467]], "relaxed_in": "r²SCAN", "starting_structure": "a calculated one from the Alexandria database"}, "values": {"filled_shells": {"La 5d": {"electrons_per_atom": 2.3, "centre_eV": -2.64, "lower_mark_eV": -7.6, "upper_mark_eV": -0.3}, "La 4f": {"electrons_per_atom": 0.2, "centre_eV": -2.15, "lower_mark_eV": -5.7, "upper_mark_eV": -0.2}, "Pd 4d": {"electrons_per_atom": 9.2, "centre_eV": -4.06, "lower_mark_eV": -5.7, "upper_mark_eV": -2.1}, "Si 3p": {"electrons_per_atom": 2.8, "centre_eV": -3.37, "lower_mark_eV": -7.3, "upper_mark_eV": -0.7}}, "states_at_the_fermi_level_per_eV_per_atom": 0.47, "mean_states_per_eV_per_atom_in_ranges_from_the_fermi_level": {"−1.5 to 0 eV": 0.5, "−0.3 to 0 eV": 0.45, "0 to 0.3 eV": 0.5, "0 to 1.5 eV": 0.33}, "shares_at_the_fermi_level_percent": {"Si 3p": 40, "La 5d": 27, "Pd 4d": 19, "La 4f": 3, "the rest": 11}, "states_at_the_fermi_level_per_eV_per_atom_of_its_element": {"La 5d": 0.76, "La 4f": 0.097, "Pd 4d": 0.27, "Si 3p": 0.38}}, "ground_state": {"method": "r²SCAN", "program": "our DFT code", "energy_above_hull_meV_per_atom": 99, "magnetic_order": "none"}, "notes_on_the_results": {"notes": ["Within 1.5 eV of the Fermi level the density of states, per eV and atom and averaged over about 0.1 eV, is highest (0.59) at −0.50 eV. Within 1.5 eV of the Fermi level it is lowest (0.22) at +1.40 eV."]}, "run_times": {"this_property": ["Our DFT code, r²SCAN single point with density of states (12 atoms, 9×9×9 k-mesh, 16×16×16 k-mesh for the density of states): 43 s on 16 vCPUs (Intel Xeon)."]}}